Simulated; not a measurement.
{"property": "binding of a point defect to a dislocation", "host": "Si", "host_structure": "diamond-cubic", "dislocation": "Frank partial of interstitial type", "burgers_vector": "1/3⟨111⟩, 3.14 Å long", "line": "⟨110⟩", "fault_plane": "{111}", "form": "5/7 ring, with every atom fourfold (rings as seen along the line)", "defect": "interstitial Ge", "series": ["Interstitials at the Frank partial of interstitial type in Si, by defect", "Interstitial Ge at the dislocations of Si, by dislocation", "Interstitial Ge at the Frank partial of interstitial type in diamond-cubic elements, by host"], "definition": "The defect's energy in the perfect crystal less that at its best place found at the core, each over the same cell without it, so that a positive value means attraction. The defect is defined by the atoms added and removed, and may take any shape. The main value has the Fermi level at the middle of each method's own gap, and on each side the charge that HSE06 makes stable there, among those found. The cores' own bands keep their filling.", "cell": "A periodic cell of 624 atoms, 15.4 Å long along the line, has two straight dislocations of opposite sign, joined by a ribbon of extrinsic stacking fault. Each lies 19 Å from the nearest other, and the cell was strained to cancel its mean stress, except along the line. One dislocation takes the defect.", "method": "Plane-wave PAW DFT in our DFT code, at 0 K, with no vibrations or spin–orbit coupling. Every run has a cutoff of 330 eV (the middle of its fade, and below the program's default for many elements) and Gaussian smearing of 0.01 eV. r²SCAN relaxed the structures, at its own lattice. The values in HSE06 and a dielectric-dependent r²SCAN hybrid (8.5% exact exchange, which is 1/ε∞ in r²SCAN) are single points on those. Each supercell's energy follows our DFT code's search for lower electronic states, magnetic ones included. The reference is a perfect supercell of 576 atoms with the same length along the line. Forces are under 0.02 eV/Å, at the k-point (¼, ¼, ¼). Charged cells have Kumagai and Oba's correction, with r²SCAN's static permittivity (a mean of 11.7), and the two cells are aligned by the potential at the atoms farthest from the cores. A charge counts only where our own test finds its carriers bound to the defect, and not spread through the cell or along a core. A carrier that only a hybrid's own relaxation would trap is missed.", "search": "At the core the learned potential PET-MAD made 96 relaxations, from unlike hollows and other places and from random leaps. At each charge of the main search another learned potential relaxed 76 starts. In 40 more in all, the interstitial had changed places with a near atom. DFT relaxed 9 structures: the lowest of those, and at other charges its own lowest. The perfect crystal was searched likewise, with 27 in DFT.", "known_errors": "This kind of calculation missed its small check against measurements. In Si, r²SCAN binds neutral O 44% and neutral B 90% more strongly than measured, and neutral Au 53% more weakly, though measurements average over sites. A weaker check of sites, mostly against images of nitride alloys, passed with 9 of 10: in eight cases in GaN, AlN and diamond (four from one experiment) r²SCAN puts the solute on the observed side of the core, as its size alone would, and in GaN it picks the dislocation that gathers more Al, but not the one that gathers more Mg. Binding energies in other hosts, and the charge levels, are unchecked. In 15 repeats, a cell with 1.8 times the atoms changed r²SCAN's binding by 0.025 eV (3%) on average, and by up to 0.08 eV (20%) for a charged dopant in GaAs. In 5, a longer line changed it by 0.016 eV (1%) on average. In 29 random cases, two searches from different seeds, one twice as wide and neither with exchanges of atoms, gave main values within 0.05 eV in 25. For a vacancy and an interstitial in SiC they differed by 0.6 and 0.7 eV (19 and 66%). In 6 cases the energy at some charge differed by over 0.1 eV, so the other charges and the levels are less sure. On 67 bindings in 14 semiconductors, r²SCAN in VASP differed by 0.024 eV (2%) on average, and at most by 0.18 eV (43%), for Cu in InP. That leaves out five in which VASP ended in another spin state, and those in which it gave no value. In 58 tests of r²SCAN, PBEsol and RPBE on small cells, these settings gave forces within 0.5% of those at 600 eV with the default cores.", "doubts": ["Some of these results are doubtful; see the notes after them."], "charge": {"at_the_core": 0, "in_the_perfect_crystal": 2}, "binding_energy_eV": {"r²SCAN": 2.94, "HSE06": 2.96, "dielectric-dependent r²SCAN hybrid": 3.06}, "agreement": "All find attraction. They span 0.12 eV, or 4% of their mean size.", "by_charge": {"+2": {"r²SCAN at the core": "leaves holes in a band", "r²SCAN in the perfect crystal": "5 Si at 2.40–2.81 Å, 0.0 μB"}, "+1": {"r²SCAN at the core": "not calculated", "r²SCAN in the perfect crystal": "4 Si at 2.39–2.43 Å, 1.0 μB"}, "0": {"r²SCAN at the core": "4 Si at 2.43–2.65 Å, 0.0 μB", "r²SCAN in the perfect crystal": "7 Si at 2.37–2.89 Å, 0.0 μB", "binding_eV": {"r²SCAN": 3.04, "HSE06": 3.06}}, "−1": {"r²SCAN at the core": "not calculated", "r²SCAN in the perfect crystal": "5 Si at 2.33–2.83 Å, 1.0 μB"}, "−2": {"r²SCAN at the core": "leaves electrons in a band", "r²SCAN in the perfect crystal": "4 Si at 2.39–2.40 Å, 0.0 μB, and metastable, as freeing carriers to a band gains 0.23 eV"}}, "charge_levels": {"about": "Transitions between the charges that count, in eV above the perfect crystal's valence edge, so with no shallow, hydrogen-like ones. HSE06 has only the charges that r²SCAN makes stable, or nearly so, in or near its gap, at the core or in the crystal. The core's are given only within the window in which the clean core stays neutral, as judged by the clean array's bands and by opening a bond to trap two carriers.", "r²SCAN": {"crystal's_gap": 0.77, "in_the_perfect_crystal": {"+2/0": 0.44}, "window": [0.16, 0.42], "at_the_core": "none found", "binding_eV_with_the_Fermi_level_at_the_window's_ends": [2.49, 3.01]}, "HSE06": {"crystal's_gap": 1.15, "in_the_perfect_crystal": {"+2/0": 0.63}, "window": [0.19, 0.8], "at_the_core": "none found", "binding_eV_with_the_Fermi_level_at_the_window's_ends": [2.19, 3.06]}}, "by_place": {"about": "r²SCAN's binding at each unlike place that it relaxed, with the charge 0 there and in the perfect crystal.", "columns": ["x from the core's middle (Å)", "y", "the clean site's volume (% over the crystal's)", "nearest atoms", "binding (eV)"], "rows": [[-2.8, 2.4, 4.1, "4 Si at 2.43–2.65 Å", 3.04], [-1.4, 0.9, 2.4, "4 Si at 2.36–2.41 Å", 2.83], [-2.0, 1.3, 3.7, "3 Si at 2.32–2.62 Å", 2.64], [-1.1, 0.0, 0.8, "4 Si at 2.32–2.36 Å", 2.51]]}, "structures_in_r²SCAN": {"about": "Of the main states. Atoms are given in Å from the guest, with z along the line, and at the core y normal to {111}. The crystal's nearest neighbours are 2.36 Å apart. An interstitial's clean site is the six nearest atoms of the clean cell. A Löwdin charge depends on its basis, and suits only a comparison of the two places.", "clean_core": {"period_ang": 3.85, "in_7.70_ang_of_line": {"rings_of_3_4_5_or_7_atoms": {"5": 4, "7": 6}, "atoms_without_their_four_usual_neighbours": {}}, "shortest_and_longest_bonds_ang": {"Si–Si": [2.26, 2.54]}, "least_and_greatest_bond_angle_deg": [86, 133]}, "at_the_core": {"ang_from_the_core's_middle": 3.6, "side": "away from the extra half-plane (stretched)", "clean_site's_Voronoi_volume_percent_over_the_crystal's": 4.1, "electron's_potential_energy_at_the_clean_site_over_the_far_atoms'_eV": -0.24, "nearest_atoms": "4 Si at 2.43–2.65 Å", "host_atoms_that_moved_over_0.3_bonds": 2, "Lowdin_charge_e": -0.07, "moment_added_to_the_cell_muB": 0.0, "atoms": ["Ge 0.00 0.00 0.00", "Si -1.16 0.86 -1.96", "Si -1.21 0.80 1.95", "Si 2.03 1.51 -0.06", "Si -0.14 -2.62 0.33", "Si 3.25 0.86 1.79", "Si -0.04 0.01 3.88", "Si -3.42 -0.07 -1.92", "Si 0.18 0.52 -3.90", "Si -1.22 3.25 1.89", "Si -3.46 -0.07 1.97", "Si 3.40 -1.46 1.47", "Si 3.31 1.11 -1.95", "Si -1.21 3.29 -1.96", "Si 2.88 -2.78 -0.46", "Si 1.37 -1.45 -3.50", "Si 3.25 -1.18 -2.11", "Si -2.42 -3.31 0.19", "Si 0.93 -3.87 -1.37"]}, "in_the_perfect_crystal": {"nearest_atoms": "5 Si at 2.40–2.81 Å", "host_atoms_that_moved_over_0.3_bonds": 1, "Lowdin_charge_e": -0.04, "moment_added_to_the_cell_muB": 0.0, "charge_correction_eV": 0.24, "atoms": ["Ge 0.00 0.00 0.00", "Si 1.12 -0.87 -1.93", "Si -0.03 2.39 0.06", "Si -2.33 -0.82 -0.01", "Si 1.18 -0.82 2.01", "Si -1.14 -1.63 1.99", "Si -0.03 -0.04 -3.81", "Si -1.15 3.11 -1.88", "Si 2.21 3.11 0.06", "Si 3.32 -0.04 -1.88", "Si 1.09 -3.21 -1.88", "Si -1.15 3.12 1.99", "Si -3.43 -0.01 -1.95", "Si 3.41 -0.02 1.99", "Si -0.01 -0.02 3.96", "Si -3.42 -0.02 1.99", "Si -2.29 -3.24 0.03", "Si 1.12 -3.24 1.99"]}}, "notes_on_the_results": {"doubts": ["Atoms over two bonds from the defect moved by up to 0.7 Å, so the core has shifted or been rebuilt, and the value holds for one defect in each 15 Å of line."]}, "run_times": ["r²SCAN relaxation of the host alone in the dipole's cell, with a search for lower electronic states, in our DFT code (624 atoms): 403 s on 32 vCPUs (AMD EPYC).", "a search of a defect's sites and shapes, with the learned potential PET-MAD, 2 runs (576 to 624 atoms): 411 to 494 s each on 16 vCPUs (AMD EPYC).", "r²SCAN relaxation of the defect in the dipole's cell, with a search for lower electronic states, in our DFT code, 9 runs (625 atoms): 29 to 36 s each on one H100.", "relaxations with a learned potential, and not DFT, 13 runs (577 to 625 atoms): 6 to 20 s each on one shared H100.", "r²SCAN relaxation of the host after the guest has left, in the dipole's cell, with a search for lower electronic states, in our DFT code, 2 runs (624 atoms): 33 to 137 s each on one H100.", "HSE06 single point of the defect in the dipole's cell, with a search for lower electronic states, in our DFT code (625 atoms): 52 s on one H100.", "HSE06 single point of the host alone in the dipole's cell, with a search for lower electronic states, in our DFT code (624 atoms): 51 s on one H200.", "r²SCAN relaxation of carriers that the clean core traps, in the dipole's cell, with a search for lower electronic states, in our DFT code, 2 runs (624 atoms): 420 to 443 s each on 32 vCPUs (AMD EPYC).", "dielectric-dependent r²SCAN hybrid single point of the defect in the dipole's cell, with a search for lower electronic states, in our DFT code (625 atoms): 71 s on one H100.", "dielectric-dependent r²SCAN hybrid single point of the host alone in the dipole's cell, with a search for lower electronic states, in our DFT code (624 atoms): 70 s on one H100.", "r²SCAN relaxation of the host alone in the perfect supercell, with a search for lower electronic states, in our DFT code (576 atoms): 321 s on 32 vCPUs (AMD EPYC).", "r²SCAN relaxation of the defect in the perfect supercell, with a search for lower electronic states, in our DFT code, 27 runs (577 atoms): 28 to 135 s each on one H100.", "HSE06 single point of the defect in the perfect supercell, with a search for lower electronic states, in our DFT code, 5 runs (577 atoms): 47 to 461 s each on one H100.", "HSE06 single point of the host alone in the perfect supercell, with a search for lower electronic states, in our DFT code (576 atoms): 47 s on one H100.", "dielectric-dependent r²SCAN hybrid single point of the defect in the perfect supercell, with a search for lower electronic states, in our DFT code (577 atoms): 61 s on one H100.", "dielectric-dependent r²SCAN hybrid single point of the host alone in the perfect supercell, with a search for lower electronic states, in our DFT code (576 atoms): 56 s on one H200."]}